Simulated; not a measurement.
{"formula": "Sr2Ti6O11N2", "space_group": "Cm", "property": "refractive index and optical absorption", "method": {"name": "r²SCAN by independent particles, moved to HSE06's gap, without excitons, local fields, phonons or spin–orbit coupling", "program": "dft", "known_error": "In our tests on 54 crystals with direct gaps over 1.2 eV, it missed the refractive index measured below the gap by 3% on average, while Abbe numbers were about a quarter too high, and absorption near the edge was often only half the measured."}, "notes": ["The onsets share the error of HSE06's gap. In our tests on 25 oxides of early transition metals to which it gave 2 to 4 eV, HSE06 missed the measured gap, mostly an edge of absorption, by 0.4 eV on average, and was usually too wide.", "The remaining notes are on the crystal's structure and ground state.", "The gap in r²SCAN is typically 20 to 30% too narrow, by our tests."], "caution": "The crystal's structure or ground state is in some doubt; see the notes after the results.", "values": {"refractive_index_at_long_wavelengths": 2.25, "electronic_permittivity": 5.06, "refractive_index_at_589_nm": 2.34, "refractive_index_at_589_nm_by_polarisation": {"along a": 2.25, "along b": 2.3, "perpendicular to the ab plane": 2.46}, "birefringence_at_long_wavelengths": 0.18, "birefringence_at_589_nm": 0.214, "abbe_number": 18, "onset_of_direct_absorption_at_1_per_μm_eV": 3.79, "onset_above_band_gap_eV": 0.62, "onset_of_direct_absorption_at_10_per_μm_eV": 3.92, "direct_absorption_at_589_nm_per_μm": 0, "efficiency_of_an_ideal_solar_cell_0.5_μm_thick_by_direct_absorption_percent": 0.5}, "structure": {"cell": {"a": 15.051, "b": 3.821, "c": 9.236, "beta": 98.98}, "sites": [["Sr", "2a", 0, 0, 0], ["Sr", "2a", 0.0978, 0, 0.5327], ["Ti", "2a", 0.3113, 0, 0.0125], ["Ti", "2a", 0.3771, 0, 0.3448], ["Ti", "2a", 0.4307, 0, 0.6711], ["Ti", "2a", 0.6646, 0, 0.8634], ["Ti", "2a", 0.7094, 0, 0.2189], ["Ti", "2a", 0.7853, 0, 0.5352], ["O", "2a", 0.1816, 0, 0.894], ["O", "2a", 0.2415, 0, 0.2054], ["O", "2a", 0.2988, 0, 0.5475], ["O", "2a", 0.3793, 0, 0.8766], ["O", "2a", 0.4158, 0, 0.1619], ["O", "2a", 0.5414, 0, 0.7978], ["O", "2a", 0.6109, 0, 0.0771], ["O", "2a", 0.6673, 0, 0.3951], ["O", "2a", 0.6959, 0, 0.6821], ["O", "2a", 0.7819, 0, 0.0191], ["O", "2a", 0.9015, 0, 0.6734], ["N", "2a", 0.4759, 0, 0.4955], ["N", "2a", 0.8376, 0, 0.3599]], "relaxed_in": "r²SCAN", "starting_structure": "a calculated one from the Alexandria database"}, "ground_state": {"method": "r²SCAN", "program": "dft", "energy_above_hull_meV_per_atom": 54, "magnetic_order": "none"}, "notes_on_the_results": {"notes": ["Every transition is moved up by 1.02 eV, which makes the least direct gap 3.44 eV, as in HSE06. The band gap in HSE06 is 3.17 eV, and without phonons nothing is absorbed between the two.", "The transition across r²SCAN's least direct gap, at Γ, is weak: its Kane energy 2|p|²/m is 0.02 eV, as a mean over polarisations. The first transition at that point whose mean Kane energy is 1 eV or more lies 2.09 eV higher.", "Direct absorption that is under 1 per μm, but can still matter in a thick piece, begins at the least direct gap of 3.44 eV.", "Some polarisation reaches 1 per μm at 3.71 eV, and at 3.85 eV all of them do, a spread of 0.14 eV. The first polarisation lies along b and the last at 5° from c, 90° apart.", "Up to 10 eV, the mean ε₂, smoothed by 0.1 eV, has peaks of 8.4 at 5.9 eV and 5.9 at 8.4 eV.", "Sunlight (AM1.5G) offers 1.1 mA/cm² above the band gap of 3.17 eV, of which a film 500 nm thick on a mirror, with no reflection at its front, absorbs 0.2 by direct transitions. With only the radiative loss of a perfect absorber with that gap, a film's efficiency would be 0.5%.", "The remaining notes are on the crystal's structure and ground state.", "Another structure of this formula, one from the Materials Project in space group Cm too but with its atoms arranged differently, lies 16 meV per atom below the crystal."]}, "run_times": {"this_property": ["HSE06 single point with band energies (21 atoms, 36 k-points, bands at 4 k-points): 29 s on 16 vCPUs (AMD EPYC).", "r²SCAN single point with independent-particle optics (21 atoms, 81 k-points, 183 bands, k·p interpolation between the k-points): 92 s on 4 vCPUs (AMD EPYC).", "r²SCAN single point with independent-particle optics (21 atoms, 81 k-points, 1 k-point for the optics, 70 empty bands): 43 s on 4 vCPUs (AMD EPYC).", "Together these used 17 vCPU-minutes."]}}